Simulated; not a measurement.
{"formula": "Na3CrCl6", "space_group": "P-31c", "property": "electric field gradients and quadrupole couplings", "method": {"name": "r²SCAN+U (U = 1 eV on Cr)", "program": "dft", "known_error": "In our tests on 74 crystals, none a known magnet or with a U, 83 quadrupole couplings lay typically 10% from the measured ones, but small ones can be far off, and in four salts with nearly degenerate d orbitals Fe's Mössbauer splittings were mostly 1.6 to 3 times too large."}, "notes": ["The gradients are for atoms at rest. Vzz is the tensor's principal value of largest size. A coupling is the size of eQVzz/h, for the isotope's tabulated quadrupole moment Q (Stone, IAEA, INDC(NDS)-0833, 2021). A site's number counts its element's sites in the structure's order.", "The gradients are those of the magnetic state, whose order, uneven filling of the orbitals or slight distortion can give a site a gradient or an asymmetry that the structure's symmetry forbids. Where it makes a site's atoms differ, the largest is given. An NQR line leaves out the hyperfine field of that order, which would split it.", "The remaining notes are on the crystal's structure and ground state.", "In our tests on five chlorides and bromides, the gap in r²SCAN with a U was up to 1.5 eV too narrow.", "r²SCAN+U can choose the wrong magnetic order, or give one to a crystal that really has none."], "caution": "The crystal's structure or ground state is in some doubt; see the notes after the results.", "structure": {"cell": {"a": 6.801, "c": 12.055}, "sites": [["Na", "2a", 0, 0, 0.25], ["Na", "4f", "1/3", "2/3", 0.5408], ["Cr", "2c", "1/3", "2/3", 0.25], ["Cl", "12i", 0.0562, 0.379, 0.1344]], "relaxed_in": "r²SCAN+U (U = 1 eV on Cr)", "starting_structure": "a calculated one from the Materials Project"}, "values": {"sites": {"Na1": {"Vzz_1e21_V_per_m2": 0.32, "asymmetry": 0.0, "isotope": "23Na", "quadrupole_coupling_size_MHz": 0.803, "highest_NQR_line_MHz": 0.401}, "Na2": {"Vzz_1e21_V_per_m2": 0.072, "asymmetry": 0.0, "isotope": "23Na", "quadrupole_coupling_size_MHz": 0.181, "highest_NQR_line_MHz": 0.09}, "Cr": {"Vzz_1e21_V_per_m2": -0.095, "asymmetry": 0.0, "isotope": "53Cr", "quadrupole_coupling_size_MHz": 0.343, "highest_NQR_line_MHz": 0.171}, "Cl": {"Vzz_1e21_V_per_m2": 11.4, "asymmetry": 0.16, "Vzz_axis": "towards a neighbouring Cr", "isotope": "35Cl", "quadrupole_coupling_size_MHz": 22.6, "highest_NQR_line_MHz": 11.3}}}, "ground_state": {"method": "r²SCAN+U", "program": "dft", "energy_above_hull_meV_per_atom": 2, "magnetic_order": "ferromagnetic", "kind_of_order_is_decided_in_this_method": false}, "notes_on_the_results": {"notes": ["By Löwdin's projections, Cl's p orbital along the axis of Vzz holds 1.74 electrons, and the two across it 1.94 each on average. These counts move charge from anions to cations, so they compare only between sites with like neighbours, and to about 0.03 electron. In our tests an imbalance of under 0.2 electron followed the gradient poorly.", "The remaining notes are on the crystal's structure and ground state.", "The magnetic order is undecided, since the lowest states are too close to rank with confidence.", "The gap depends on the order: in r²SCAN+U and on the same k-points, another state, with opposed spins and no net moment, has a gap that is 0.05 eV wider."]}, "run_times": {"this_property": ["r²SCAN+U single point with electric field gradients (20 atoms, 108 k-points, spin-polarised): 21 s on 16 vCPUs (AMD EPYC).", "r²SCAN+U single point (20 atoms, 108 k-points, spin-polarised): 22 s on 16 vCPUs (AMD EPYC).", "Together these used 11 vCPU-minutes."]}}